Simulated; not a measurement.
{"formula": "Ra2TiTaO6", "space_group": "I4/mmm", "property": "effective masses", "method": {"name": "r²SCAN+U without spin–orbit coupling or phonons, as the bare bands' conductivity masses, averaged over each edge's carriers at 300 K", "program": "The DFT code and BoltzTraP2 26.3.1"}, "notes": ["A carrier's mass is the harmonic mean over directions.", "The distance to the next band is the least at one k-point, among the states within 0.1 eV of the edge.", "The masses are averaged over magnetic domains.", "The moments are held in their order, which a real crystal may have lost at 300 K. Another order, even of nearly the same energy, can halve or double a heavy mass.", "Values are capped at 50 mₑ. A heavier mass is only rough, and the interpolation's noise can make it far too light.", "These masses can depend strongly on the U, and with the same U two codes differed by a quarter in one of our tests. Real carriers in such a crystal may hop as small polarons, which are left out.", "The remaining notes are on the crystal's structure and ground state.", "Nearly all the compounds of Ra from which the hull is built are copies of like elements' compounds, so a missing competing phase is likelier than usual.", "r²SCAN+U can choose the wrong magnetic order, or give one to a crystal that really has none.", "A U can give moments to a compound with one d electron that really has none, as it does the metal SrVO₃, and VO₂, whose ions really pair.", "With a U, an order of the d orbitals can distort a crystal far more than it really does."], "caution": "Some of these results are doubtful; see the notes after them.", "structure": {"cell": {"a": 5.913, "c": 8.103}, "sites": [["Ra", "4d", 0, 0.5, 0.25], ["Ti", "2a", 0, 0, 0], ["Ta", "2b", 0, 0, 0.5], ["O", "4e", 0, 0, 0.2485], ["O", "8h", 0.2605, 0.2605, 0]], "relaxed_in": "r²SCAN+U (U = 1.4 eV on Ti)", "starting_structure": "a guess, made by putting other elements into another crystal's structure, with its cell estimated from like compounds, by learned potentials and a fit to DFT's volumes"}, "values": {"electron_mass_mₑ": 0.73, "electron_masses_by_direction_mₑ": {"in the ab plane": 1.0, "along c": 0.46}, "electron_density_of_states_mass_mₑ": 1.8, "effective_density_of_conduction_states_at_300_K_per_cm3": 5.9e+19, "distance_to_the_next_conduction_band_of_its_spin_eV": 0.03, "hole_mass_mₑ": 4.7, "hole_masses_by_direction_mₑ": {"in the ab plane": 3.2, "along c": "over 50"}, "hole_density_of_states_mass_mₑ": 9.9, "effective_density_of_valence_states_at_300_K_per_cm3": 7.9e+20, "distance_to_the_next_valence_band_of_its_spin_eV": 2.12}, "ground_state": {"method": "r²SCAN+U", "program": "dft", "energy_above_hull_meV_per_atom": 0, "magnetic_order": "antiferromagnetic"}, "notes_on_the_results": {"notes": ["Holes: 3.17 mₑ in the ab plane and 200 along c, with a harmonic mean of 4.72. Their density-of-states mass, with all bands and valleys, is 9.93 mₑ. At the edge's own wavevector, the next band of its spin lies 2.54 eV lower. Among the states within 0.1 eV of the edge, that vertical distance falls to about 2.12 eV.", "The gap of these bands, 0.96 eV, is well under HSE06's, 1.77, but HSE06 can overstate the gaps of such compounds, so either may be the nearer.", "The magnetic cell is twice as large as the crystal's primitive cell. That folds the bands, so the next band can be the same one, brought from another wavevector.", "The remaining notes are on the crystal's structure and ground state.", "The crystal's relaxation began in space group Fm-3m with 10 atoms in the primitive cell, and didn't keep that symmetry."], "on_the_method": {"known_error": "We have no test on magnets or on bands as narrow as its holes', whose masses depend strongly on the functional and the U, and whose real carriers often hop as small polarons."}}, "run_times": {"this_property": ["r²SCAN+U single point with band energies, 7 runs (20 atoms, 192 k-points, spin-polarised): from 11 s (bands at 1 k-point) to 3.2 min (bands at 320 k-points) on 16 vCPUs, summing to 12 min.", "BoltzTraP2, band interpolation and Boltzmann transport (20 atoms, 8 bands, 684 irreducible k-points): 23 s on 4 vCPUs (AMD EPYC).", "Together these used 3.1 vCPU-hours."]}}